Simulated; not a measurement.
{"formula": "Ti4TaAl3", "space_group": "P4/mmm", "property": "orbital make-up of the electronic states", "method": {"name": "r²SCAN, with Löwdin's projections of the states", "program": "our DFT code", "known_error": "In our tests on 61 crystals, our DFT code and VASP agreed within 0.05 eV on a centre and 1 point on a share nine times in ten, but another choice of orbitals often changes a share by 10 to 60% of itself, and typically moves a centre by 0.1 eV, or by 0.3 for an early metal's d and 0.7 for a metal's p."}, "notes": ["Our DFT code projects the states on free atoms' orbitals, made orthogonal by Löwdin's method, and our own script averages over energy, so counts and shares are approximate.", "A shell's centre is the mean energy of the middle 80% of its filled states, over all its element's atoms, and its marks are the means around their 10% and 90% points. Its count includes its share of the bonds, so a formally empty shell has one too.", "Energies are from the Fermi level, and states are counted down to −17 eV. A shell may have gaps between its marks, so its centre is a mean and needn't be a level. Weight in a distant band can pull a mark far out, and the centre too.", "Densities of states are of both spins, and are converged to about 5%, except beside narrow peaks and in dips. Those at the Fermi level are averaged over about 0.1 eV, so beside a steep edge they take in its tail.", "The rest of the states lies in shells that aren't named, such as most elements' outer s, or in no orbital, as between the atoms. Most metals' empty p shells aren't projected on, so their neighbours' counts and shares take in part of that weight.", "These states are calculated without spin–orbit coupling, which would split Ta 5d."], "caution": "The crystal's structure or ground state is in some doubt; see the notes after the results.", "structure": {"cell": {"a": 4.09, "c": 7.848}, "sites": [["Ti", "4i", 0, 0.5, 0.252], ["Ta", "1a", 0, 0, 0], ["Al", "1b", 0, 0, 0.5], ["Al", "1c", 0.5, 0.5, 0], ["Al", "1d", 0.5, 0.5, 0.5]], "relaxed_in": "r²SCAN", "starting_structure": "a calculated one from the Alexandria database"}, "values": {"filled_shells": {"Ti 3d": {"electrons_per_atom": 2.9, "centre_eV": -1.45, "lower_mark_eV": -3.8, "upper_mark_eV": -0.2}, "Ta 5d": {"electrons_per_atom": 4.2, "centre_eV": -1.86, "lower_mark_eV": -3.9, "upper_mark_eV": -0.6}, "Al 3p": {"electrons_per_atom": 2.5, "centre_eV": -2.85, "lower_mark_eV": -6.0, "upper_mark_eV": -0.9}}, "states_at_the_fermi_level_per_eV_per_atom": 0.67, "mean_states_per_eV_per_atom_in_ranges_from_the_fermi_level": {"−1.5 to 0 eV": 0.86, "−0.3 to 0 eV": 1.0, "0 to 0.3 eV": 0.74, "0 to 1.5 eV": 0.86}, "shares_at_the_fermi_level_percent": {"Ti 3d": 72, "Al 3p": 10, "Ta 5d": 10, "the rest": 9}, "states_at_the_fermi_level_per_eV_per_atom_of_its_element": {"Ti 3d": 0.95, "Ta 5d": 0.51, "Al 3p": 0.18}}, "ground_state": {"method": "r²SCAN", "program": "our DFT code", "energy_above_hull_meV_per_atom": 34, "magnetic_order": "antiferromagnetic", "kind_of_order_is_decided_in_this_method": false}, "notes_on_the_results": {"notes": ["Within 1.5 eV of the Fermi level the density of states, per eV and atom and averaged over about 0.1 eV, is highest (1.19) at −0.25 eV. Within 1.5 eV of the Fermi level it is lowest (0.61) at −0.65 eV.", "The remaining notes are on the crystal's structure and ground state.", "The magnetic order is undecided, since the lowest states are too close to rank with confidence. Only some starts reach its moments, and DFT often gives such a metal moments that the real one lacks, so this one's may not be real."]}, "run_times": {"this_property": ["Our DFT code, r²SCAN single point with density of states (8 atoms, 405 k-points, 2,304-point k-mesh for the density of states, spin-polarised): 51 s on 16 vCPUs (AMD EPYC)."]}}